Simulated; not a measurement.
{"formula": "KMnScS3", "space_group": "Cmcm", "property": "electric field gradients and quadrupole couplings", "method": {"name": "r²SCAN", "program": "dft", "known_error": "In our tests on 74 crystals, none a known magnet or with a U, 83 quadrupole couplings lay typically 10% from the measured ones, but small ones can be far off, and in four salts with nearly degenerate d orbitals Fe's Mössbauer splittings were mostly 1.6 to 3 times too large."}, "notes": ["The gradients are for atoms at rest. Vzz is the tensor's principal value of largest size. A coupling is the size of eQVzz/h, for the isotope's tabulated quadrupole moment Q (Stone, IAEA, INDC(NDS)-0833, 2021). A site's number counts its element's sites in the structure's order.", "The gradients are those of the magnetic state, whose order, uneven filling of the orbitals or slight distortion can give a site a gradient or an asymmetry that the structure's symmetry forbids. Where it makes a site's atoms differ, the largest is given. An NQR line leaves out the hyperfine field of that order, which would split it.", "The remaining notes are on the crystal's structure and ground state.", "r²SCAN can choose the wrong magnetic order, or give one to a crystal that really has none."], "caution": "Some of these results are doubtful; see the notes after them.", "structure": {"cell": {"a": 3.839, "b": 14.19, "c": 10.159}, "sites": [["K", "4c", 0, 0.2587, 0.25], ["Mn", "4c", 0, 0.5376, 0.25], ["Sc", "4a", 0, 0, 0], ["S", "4c", 0, 0.9401, 0.25], ["S", "8f", 0, 0.3804, 0.5524]], "relaxed_in": "r²SCAN", "starting_structure": "a calculated one from the Alexandria database"}, "values": {"sites": {"K": {"Vzz_1e21_V_per_m2": 0.9, "asymmetry": 0.53, "isotope": "39K", "quadrupole_coupling_size_MHz": 1.31, "highest_NQR_line_MHz": 0.686}, "Mn": {"Vzz_1e21_V_per_m2": -3.19, "asymmetry": 0.1, "isotope": "55Mn", "quadrupole_coupling_size_MHz": 25.5, "highest_NQR_line_MHz": 7.62}, "Sc": {"Vzz_1e21_V_per_m2": 2.28, "asymmetry": 0.42, "Vzz_axis": "towards a neighbouring S", "isotope": "45Sc", "quadrupole_coupling_size_MHz": 12.1, "highest_NQR_line_MHz": 2.55}, "S1": {"Vzz_1e21_V_per_m2": -1.53, "asymmetry": 0.49, "isotope": "33S", "quadrupole_coupling_size_MHz": 2.56, "highest_NQR_line_MHz": 1.33}, "S2": {"Vzz_1e21_V_per_m2": 1.4, "asymmetry": 0.81, "isotope": "33S", "quadrupole_coupling_size_MHz": 2.35, "highest_NQR_line_MHz": 1.3}}}, "ground_state": {"method": "r²SCAN", "program": "dft", "energy_above_hull_meV_per_atom": 24, "magnetic_order": "antiferromagnetic"}, "notes_on_the_results": {"notes": ["Where the asymmetry is near 1, Vzz's sign and axis say little.", "The remaining notes are on the crystal's structure and ground state.", "Without a U, the gap in r²SCAN of a compound with moments on an open d shell can be several times too narrow."]}, "run_times": {"this_property": ["r²SCAN single point with electric field gradients (24 atoms, 72 k-points, spin-polarised): 13 s on 16 vCPUs (AMD EPYC)."]}}